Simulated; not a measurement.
{"reaction": "V(NEt2)4 + H2O → V(NEt2)3(OH) + HNEt2", "what": "Exchange of NEt2 in tetrakis(diethylamido)vanadium with H2O, in the gas", "ligands": {"NEt2": "diethylamido", "OH": "hydroxo"}, "about": "Each species is calculated as one uncharged molecule in vacuum, in its lowest form found, whatever its form in a real solid, liquid or vapour. Molecules are chosen to fill series, and some have never been made.", "series": ["Exchange of NEt2 in M(NEt2)4 with H2O, in the gas", "Exchange of X in VX4 with H2O, in the gas"], "method": {"program": "The DFT code, in Gaussian basis sets, with all electrons and scalar relativity (X2C).", "structures": "Shapes, conformers and spins were searched with the learned potential OrbMol-v2. The lowest few of each spin were then relaxed in PBE0-D3(BJ), which also gave the harmonic vibrations. That used x2c-TZVPPall on C and H, and the energies' basis on other atoms.", "energies": "Single points on those structures, each with a search for lower electronic states, in x2c-TZVPPall (quadruple zeta from K on) with added diffuse functions, and with no counterpoise correction. Open shells are unrestricted, and so is a singlet where that lowers it. Each species has the spin that is lowest in ωB97M-V, which is the main method. ωB97M(2) is a double hybrid. Its second-order term can fail badly for a partly filled d shell, above all in the first row.", "thermal_terms": "An ideal gas at 1 bar, of rigid rotors with PBE0-D3(BJ)'s unscaled harmonic vibrations. The entropy of modes under about 100 cm⁻¹ is damped by Grimme's formula. Only one conformer counts, so entropies and free energies of floppy molecules are rough. All the methods share these terms, and the spin–orbit shift.", "charges_and_bond_orders": "Intrinsic charges and spin populations come from the DFT code's own form of intrinsic atomic orbitals, and bond orders are Wiberg–Mayer indices in similar orbitals.", "spin_orbit_coupling": "Only degenerate radicals' first-order lowering is counted, from their PBE0 orbitals, or for a free atom from the DFT code's built-in PBE atom."}, "check_against_measurements": "This reaction counts as unchecked, as the check had too few cases like it. On 30 measured exchange enthalpies (nearly all the mean, per ligand, of replacing all of a centre's halides, methyls or hydrides with HF or water), ωB97M-V is off by a mean of 5 kJ/mol (11%), and passes the marks that were set beforehand.", "check_of_the_search": "Of 139 random reactions that were searched again, with 2.5 times the effort and other random starts, 0 of 263 species and 2 of 32 saddles came out over 4 kJ/mol lower. The largest fall in a barrier was 41 kJ/mol (13%). The reaction enthalpies moved by a mean of 0.1 kJ/mol (0.04%). That leaves out 1 whose repeat hadn't ended.", "products_less_reactants": {"enthalpy_at_298_K_kJ_per_mol": {"ωB97M-V": -34.4, "PBE0-D3(BJ)": -31.9, "r²SCAN-D4": -38.5, "ωB97M(2)": -29.6}, "agreement": "The 4 values agree on its sign. They span 9 kJ/mol, or 26% of ωB97M-V's.", "its_parts_kJ_per_mol": {"ωB97M-V electronic energy": -36.0, "spin–orbit shift": 0.0, "PBE0-D3(BJ) zero-point energy": 5.5, "heating to 298 K": -4.0}, "PBE0-D3(BJ)_entropy_at_298_K_J_per_mol_K": 46, "ωB97M-V_Gibbs_energy_at_1_bar_kJ_per_mol": {"298 K": -48, "500 K": -59, "700 K": -70}, "D3(BJ)_dispersion's_part_of_PBE0's_value_kJ_per_mol": 27.7}, "barrier": {"path": "One step, in the reactant's spin, in which one molecule of the co-reactant binds to the centre, and passes a hydrogen to the leaving ligand's donor atom. No other mechanism was searched, and one may be faster. Any complex of the two reactants isn't calculated here. Where a Lewis acid meets a base such as NH3 or H2O, the barrier from their complex can be higher by 100 kJ/mol or more.", "search": "It's the lowest found in 48 tries with the learned potential OrbMol-v2, refined in PBE0-D3(BJ). Only the potential's own saddle, which lies close by, was followed downhill to both sides.", "check_against_measurements": "This kind of step is unchecked, as the check had no such case. A check on 9 measured activation energies (of β-hydride elimination from alkyls of B, Al and Ga, and of the decay of SiH4, Si2H6 and GeH4) missed its marks, as only 5 gave a saddle in PBE0. With ωB97M-V added for such saddles, 9 of the same cases give one, and ωB97M-V is off by a mean of 10 kJ/mol (6.3%), and most on Si2H6, whose saddle lies under its products. Its changes between like molecules are 83% off, and too few are clear for a verdict.", "from_the_separate_reactants_to_the_saddle_without_tunnelling": {"enthalpy_at_298_K_kJ_per_mol": {"ωB97M-V": 27.2, "PBE0-D3(BJ)": 27.6, "r²SCAN-D4": 17.2, "ωB97M(2)": 21.6}, "agreement": "The 4 values agree on its sign. They span 10 kJ/mol, or 38% of ωB97M-V's.", "its_parts_kJ_per_mol": {"ωB97M-V electronic energy": 31.0, "spin–orbit shift": 0.0, "PBE0-D3(BJ) zero-point energy": 3.7, "heating to 298 K": -7.4}, "PBE0-D3(BJ)_entropy_at_298_K_J_per_mol_K": -179, "ωB97M-V_Gibbs_energy_at_1_bar_kJ_per_mol": {"298 K": 81, "500 K": 115, "700 K": 149}, "D3(BJ)_dispersion's_part_of_PBE0's_value_kJ_per_mol": -18.9}, "saddle_in_PBE0-D3(BJ)": {"imaginary_wavenumber_cm⁻¹": 656, "breaking": [{"bond": "O–H", "length_Å": 1.146, "order": 0.47}, {"bond": "V–N", "length_Å": 2.101, "order": 0.47}], "forming": [{"bond": "N–H", "length_Å": 1.346, "order": 0.39}, {"bond": "V–O", "length_Å": 2.275, "order": 0.22}], "moving_hydrogen's_intrinsic_charge_e": 0.32, "centre's_intrinsic_charge_e": 1.32, "atoms_Å": "V 0.000 0.000 0.000; C 3.462 -2.181 1.213; C 2.229 -1.325 1.474; N 2.022 -0.255 0.509; C 3.019 0.790 0.634; C 2.781 1.944 -0.315; H 3.427 -2.613 0.210; H 4.384 -1.606 1.300; H 3.515 -2.999 1.935; H 1.351 -1.977 1.458; H 2.285 -0.918 2.494; H 3.050 1.171 1.668; H 4.019 0.380 0.441; H 2.716 1.593 -1.347; H 1.849 2.458 -0.079; H 3.595 2.668 -0.247; C -1.015 -3.635 1.497; C -1.394 -2.163 1.410; N -1.053 -1.536 0.148; C -1.649 -2.167 -1.011; C -3.171 -2.197 -0.988; H -1.206 -4.011 2.504; H 0.044 -3.783 1.274; H -1.590 -4.249 0.802; H -2.470 -2.064 1.614; H -0.885 -1.617 2.204; H -1.276 -3.195 -1.129; H -1.321 -1.627 -1.899; H -3.572 -1.192 -0.842; H -3.558 -2.832 -0.189; H -3.555 -2.585 -1.933; C 0.304 2.792 2.871; C 0.202 1.286 2.663; N -0.600 0.891 1.525; C -1.997 1.278 1.621; C -2.710 0.865 2.901; H 0.745 3.276 1.997; H -0.670 3.249 3.054; H 0.939 3.010 3.732; H -0.191 0.829 3.582; H 1.202 0.882 2.530; H -2.516 0.841 0.765; H -2.099 2.367 1.509; H -2.324 1.390 3.776; H -3.772 1.106 2.820; H -2.620 -0.206 3.081; C -0.092 3.654 -1.947; C -0.772 2.657 -1.020; N -0.470 1.258 -1.292; C -0.712 0.892 -2.679; C -2.170 1.004 -3.100; H 0.984 3.484 -1.991; H -0.263 4.667 -1.576; H -0.483 3.610 -2.965; H -0.476 2.870 0.005; H -1.857 2.825 -1.068; H -0.350 -0.121 -2.830; H -0.096 1.516 -3.338; H -2.292 0.655 -4.128; H -2.535 2.032 -3.057; H -2.807 0.395 -2.456; O 1.202 -1.073 -1.605; H 1.867 -0.798 -0.713; H 1.065 -2.021 -1.604"}}, "rates": {"method": "Transition-state theory for this one path, with no tunnelling or recrossing, for a free precursor molecule in 100 Pa of the co-reactant. It's capped where the step or its reverse would outrun the collisions of hard spheres 5 Å across. Where the two bind by over about 90 kJ/mol, most of the precursor can be held as their complex, and reacts more slowly than this. It's the forward rate alone, in the high-pressure limit, so a small molecule at a reactor's pressure can be far slower, and a surface far faster. The rates aren't checked against measurements, and an error of 10 kJ/mol changes one 8-fold at 300 °C. The methods share their entropies, whose error can be tenfold too, and isn't in the spread.", "200 °C": {"log10_of_the_rate_per_s": {"ωB97M-V": -2.2, "PBE0-D3(BJ)": -2.3, "r²SCAN-D4": -1.1, "ωB97M(2)": -1.6}, "spread_across_methods_in_powers_of_ten": 1.1, "in_ωB97M-V": {"set_by": "the saddle", "ΔH_kJ_per_mol": 27, "log10_of_the_prefactor_of_exp(−ΔH/RT)_per_s": 0.8}}, "300 °C": {"log10_of_the_rate_per_s": {"ωB97M-V": -1.5, "PBE0-D3(BJ)": -1.6, "r²SCAN-D4": -0.6, "ωB97M(2)": -1.0}, "spread_across_methods_in_powers_of_ten": 0.9, "in_ωB97M-V": {"set_by": "the saddle", "ΔH_kJ_per_mol": 27, "log10_of_the_prefactor_of_exp(−ΔH/RT)_per_s": 0.9}}, "400 °C": {"log10_of_the_rate_per_s": {"ωB97M-V": -1.0, "PBE0-D3(BJ)": -1.1, "r²SCAN-D4": -0.3, "ωB97M(2)": -0.6}, "spread_across_methods_in_powers_of_ten": 0.8, "in_ωB97M-V": {"set_by": "the saddle", "ΔH_kJ_per_mol": 28, "log10_of_the_prefactor_of_exp(−ΔH/RT)_per_s": 1.1}}}, "species": [{"species": "V(NEt2)4", "name": "tetrakis(diethylamido)vanadium", "formula": "C16H40N4V", "spin": "doublet", "⟨S²⟩_in_ωB97M-V": 0.765, "starts_relaxed": {"by the learned potential": 96, "by DFT, until clearly higher": 2}, "in_PBE0-D3(BJ)": {"bonds_to_the_centre": [{"ligand": "NEt2", "count": 4, "distances_Å": {"V–N": 1.863}, "bond_order": 0.93, "relaxed_force_constant_N_per_m": 311, "ligand's_intrinsic_charge_e": -0.33}], "angles_degrees": {"N–V–N": [109, 111]}, "centre's_charge_e": {"intrinsic": 1.28, "Bader": 1.95}, "centre's_intrinsic_spin_population": 1.17, "dipole_moment_D": 0.05, "highest_filled_level_eV": -5.58, "orbital_gap_eV": 4.99, "zero_point_energy_kJ_per_mol": 1460.7, "entropy_at_298_K_J_per_mol_K": 792, "strongest_harmonic_infrared_bands_[cm⁻¹,km/mol]": [[1043, 311], [1397, 184], [2987, 290], [3048, 253], [3124, 386]], "atoms_Å": "V 0.000 0.000 0.000; C 3.569 -0.711 -1.139; C 2.658 -1.115 0.011; N 1.791 -0.064 0.508; C 2.470 1.081 1.078; C 3.211 0.774 2.372; H 2.981 -0.334 -1.977; H 4.280 0.065 -0.848; H 4.146 -1.572 -1.483; H 2.023 -1.939 -0.323; H 3.268 -1.522 0.830; H 3.175 1.524 0.360; H 1.719 1.850 1.271; H 2.532 0.352 3.115; H 4.024 0.063 2.217; H 3.647 1.686 2.786; C 0.079 -4.061 0.378; C -0.248 -2.716 1.011; N -0.704 -1.722 0.061; C -1.936 -2.044 -0.631; C -3.095 -2.446 0.270; H 0.478 -4.748 1.127; H 0.822 -3.947 -0.414; H -0.806 -4.528 -0.061; H -0.988 -2.868 1.809; H 0.645 -2.324 1.503; H -1.766 -2.845 -1.366; H -2.226 -1.166 -1.215; H -3.254 -1.703 1.053; H -2.922 -3.409 0.753; H -4.014 -2.531 -0.314; C -0.471 2.332 3.291; C -0.725 1.012 2.576; N -0.926 1.140 1.147; C -2.067 1.937 0.746; C -3.413 1.466 1.276; H 0.376 2.859 2.848; H -1.339 2.992 3.243; H -0.250 2.155 4.345; H -1.578 0.507 3.051; H 0.134 0.353 2.733; H -2.103 1.940 -0.346; H -1.917 2.984 1.046; H -3.461 1.500 2.366; H -4.212 2.105 0.893; H -3.618 0.442 0.961; C 1.448 2.414 -2.581; C 0.092 2.064 -1.984; N -0.125 0.652 -1.737; C -0.057 -0.203 -2.903; C -1.162 0.056 -3.917; H 2.253 2.045 -1.944; H 1.551 3.497 -2.672; H 1.581 1.988 -3.577; H -0.013 2.588 -1.030; H -0.701 2.464 -2.631; H -0.121 -1.239 -2.562; H 0.917 -0.113 -3.406; H -1.102 -0.662 -4.737; H -1.090 1.056 -4.350; H -2.144 -0.037 -3.449"}}, {"species": "H2O", "name": "water", "formula": "H2O", "smiles": "O", "spin": "singlet"}, {"species": "V(NEt2)3(OH)", "name": "tris(diethylamido)(hydroxo)vanadium", "formula": "C12H31N3OV", "spin": "doublet", "⟨S²⟩_in_ωB97M-V": 0.764, "starts_relaxed": {"by the learned potential": 84, "by DFT, until clearly higher": 2}, "in_PBE0-D3(BJ)": {"bonds_to_the_centre": [{"ligand": "NEt2", "count": 3, "distances_Å": {"V–N": 1.85}, "bond_order": 0.96, "relaxed_force_constant_N_per_m": 328, "ligand's_intrinsic_charge_e": -0.29}, {"ligand": "OH", "count": 1, "distances_Å": {"V–O": 1.814}, "bond_order": 0.85, "relaxed_force_constant_N_per_m": 329, "ligand's_intrinsic_charge_e": -0.47}], "angles_degrees": {"N–V–N": [108, 109, 110], "N–V–O": [109, 110, 111]}, "centre's_charge_e": {"intrinsic": 1.34, "Bader": 2.0}, "centre's_intrinsic_spin_population": 1.14, "dipole_moment_D": 1.42, "highest_filled_level_eV": -5.65, "orbital_gap_eV": 4.83, "zero_point_energy_kJ_per_mol": 1130.4, "entropy_at_298_K_J_per_mol_K": 694, "strongest_harmonic_infrared_bands_[cm⁻¹,km/mol]": [[656, 166], [1041, 217], [3001, 210], [3048, 185], [3124, 251]], "atoms_Å": "V 0.000 0.000 0.000; C 3.431 -1.452 -0.604; C 2.680 -0.153 -0.859; N 1.301 -0.321 -1.275; C 1.093 -1.036 -2.515; C 1.679 -0.335 -3.732; H 2.903 -2.064 0.130; H 3.545 -2.043 -1.515; H 4.432 -1.242 -0.222; H 3.226 0.446 -1.601; H 2.680 0.452 0.053; H 1.505 -2.053 -2.458; H 0.016 -1.156 -2.653; H 2.767 -0.274 -3.681; H 1.422 -0.881 -4.642; H 1.290 0.681 -3.819; C 0.100 -1.400 3.611; C 0.788 -1.534 2.260; N -0.137 -1.454 1.144; C -0.834 -2.689 0.855; C 0.017 -3.730 0.139; H 0.823 -1.480 4.425; H -0.401 -0.434 3.688; H -0.651 -2.179 3.754; H 1.529 -0.735 2.164; H 1.355 -2.474 2.228; H -1.703 -2.462 0.233; H -1.230 -3.119 1.785; H 0.354 -3.347 -0.825; H 0.900 -3.999 0.720; H -0.557 -4.643 -0.033; C -3.831 -0.909 -1.075; C -2.893 -0.070 -0.219; N -1.620 0.211 -0.852; C -1.687 1.049 -2.036; C -2.213 2.454 -1.784; H -4.736 -1.154 -0.516; H -4.137 -0.381 -1.980; H -3.350 -1.842 -1.377; H -2.692 -0.595 0.718; H -3.401 0.862 0.062; H -2.294 0.560 -2.810; H -0.677 1.122 -2.446; H -2.156 3.047 -2.699; H -1.616 2.949 -1.016; H -3.255 2.451 -1.460; O 0.417 1.509 0.915; H -0.065 1.748 1.708"}}, {"species": "HNEt2", "name": "diethylamine", "formula": "C4H11N", "smiles": "CCNCC", "spin": "singlet"}], "run_times": ["search over shapes, conformers and spins, with the learned potential OrbMol-v2, 4 runs (3 to 61 atoms): 13 to 2,067 s each on 4 vCPUs (AMD EPYC).", "PBE0-D3(BJ) relaxations and vibrations, in the DFT code (61 atoms): 2,121 s on 32 vCPUs (AMD EPYC).", "single points in four functionals, with PBE0's charges and bond orders, in the DFT code, 2 runs (61 to 64 atoms): 965 to 1,112 s each on 32 vCPUs (AMD EPYC).", "PBE0-D3(BJ) relaxations and vibrations, in the DFT code, 2 runs (3 to 16 atoms): 7 to 40 s each on 4 vCPUs (AMD EPYC).", "single points in four functionals, with PBE0's charges and bond orders, in the DFT code, 2 runs (3 to 16 atoms): 13 to 66 s each on 4 vCPUs (AMD EPYC).", "PBE0-D3(BJ) relaxations and vibrations, in the DFT code (48 atoms): 7,341 s on 16 vCPUs (AMD EPYC).", "single points in four functionals, with PBE0's charges and bond orders, in the DFT code (48 atoms): 864 s on 16 vCPUs (AMD EPYC).", "search for the saddle point, with the learned potential OrbMol-v2 (64 atoms): 7,342 s on 4 vCPUs (AMD EPYC).", "PBE0-D3(BJ) saddle search and vibrations, in the DFT code (64 atoms): 3,114 s on 32 vCPUs (AMD EPYC)."]}